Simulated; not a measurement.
{"material": "amorphous La₀.₇Al₀.₃O₁.₅ on SiGe₃", "family": "amorphous insulators on silicon, germanium and other cubic channels", "design": {"channel": "SiGe3", "host": "La", "guest": "Al", "share": 0.3, "nitrogen": 0}, "what": "one periodic stack of amorphous La₀.₇Al₀.₃O₁.₅ and SiGe₃(001), with two interfaces", "formula": "Al14La32Ge64O85Si24", "method": "A stack is periodic, with two abrupt interfaces on SiGe₃(001), and has no native oxide, interlayer, hydrogen or fixed charge. The insulator has just enough extra anions to take the electrons of the faces' cut bonds. The channel is an unstrained, ordered cell of eight atoms, and not a random alloy. The insulator was melted and quenched between the faces by the learned potential PET-MAD, with every mass set to 25 u, under restraints that keep the channel whole, its back bonds free of anions, the anions apart and the film unpolarised. Then r²SCAN relaxed it for up to about eight steps at one k-point, with the channel's inner planes held, and lined up the two sides by the potentials at their atoms. The insulator's edges are medians over 6 cells of the glass alone, which PET-MAD quenched and r²SCAN relaxed. They are from PBE0 with 1/ε∞ of exact exchange, in one snapshot of PET-MAD's zero-point and 300 K vibrations. The channel's edges are HSE06's at r²SCAN's lattice, with the valence edge raised as spin–orbit coupling raises r²SCAN's. The code is our DFT code, but for the channel's lattice and spin–orbit shift and the glass's ε∞, which are VASP's.", "check_against_measurements": {"summary": "This method failed its check, against internal photoemission from one group on 12 channels and photoemission from seven groups on silicon. Between channels, a change in the insulator's conduction edge over the channel's valence edge was 0.68 eV off (root mean square), where 0.5 was allowed and predicting no change gives 0.70. A change of insulator was 0.69 eV off for electrons, against 0.64, and 0.87 for holes, against 0.92. Without silica, both were about twice as far off as predicting no change. Against internal photoemission, the conduction edges of insulators other than silica lay 0.5 eV too low on silicon, on average, and 0.5 eV too high on germanium. Barriers for holes were 0.7 eV too high on average, and Al₂O₃'s and HfO₂'s on silicon 0.9 to 2.3 eV too high. Nine of the alloy channels weren't compared, SiGe among them. The channel's gap, which the barrier for electrons subtracts, is unchecked, as are the density, the permittivity and the bonds.", "properties": {}}, "caveats": ["The potential feels no long-range field, and it sets where the ions near the interface end up, and so the interface's dipole. Melting eight pairs again in r²SCAN moved their mean barriers by up to 0.7 eV, and the standard errors leave that out.", "A stack has a gap if r²SCAN gives it over 0.3 eV at its one k-point. The others are averaged in, and the mean is unsound if they are the majority.", "By our own rule, a cell is partly crystallised if its cations' strongest Bragg peak is over half a perfect crystal's. Glassy ones have 0.15 to 0.4 of it, and some lie between.", "The hybrid's gaps of these glasses can miss those of real films by about 2 eV either way. Silica's is 9.9 eV against a measured 8.9 (Afanas'ev and Stesmans, 2000)."], "this_stack": {"electron_barrier_ev": 2.203, "hole_barrier_ev": 2.485, "r2scan_gap_at_one_k_point_ev": 0.989}, "mean_of_all_stacks": {"electron_barrier_ev": 2.613, "hole_barrier_ev": 2.075, "percent_with_a_gap": 80.0}, "partly_crystallised": false, "strongest_bragg_peak_of_the_cations": 0.394, "mean_atom_of_the_channel_faces": {"bonds_to_insulator_anions": 2.062, "bonds_to_insulator_cations": 0.0, "bonds_along_the_face": 0.0, "share_with_under_four_bonds": 0.062}, "largest_force_left_ev_angstrom": 0.533, "quench_ps": 13.8, "structure_from_learned_potential": {"lattice_angstrom": [[11.229, 0.0, 0.0], [0.0, 11.229, 0.0], [0.0, 0.0, 32.007]], "sites_fractional": [["Ge", 0.9987, 0.9865, 0.4328], ["Ge", 0.2791, 0.27, 0.4398], ["Ge", 0.034, 0.511, 0.4389], ["Ge", 0.2395, 0.7296, 0.4421], ["Ge", 0.5331, 0.0213, 0.4383], ["Ge", 0.7449, 0.2314, 0.4399], ["Ge", 0.5094, 0.482, 0.4302], ["Ge", 0.7848, 0.7732, 0.439], ["Ge", 0.3774, 0.1186, 0.3963], ["Ge", 0.3793, 0.6254, 0.3945], ["Ge", 0.8743, 0.1188, 0.3926], ["Ge", 0.8839, 0.6197, 0.3964], ["Si", 0.1397, 0.377, 0.394], ["Si", 0.1372, 0.8693, 0.3944], ["Si", 0.6456, 0.3687, 0.3909], ["Si", 0.6407, 0.8811, 0.3949], ["Si", 0.2517, 0.9984, 0.3521], ["Si", 0.2543, 0.5018, 0.3506], ["Si", 0.7509, 0.0005, 0.3493], ["Si", 0.7564, 0.5033, 0.3511], ["Ge", 0.004, 0.2536, 0.3528], ["Ge", 0.0045, 0.7505, 0.3518], ["Ge", 0.5032, 0.2496, 0.3517], ["Ge", 0.5065, 0.7567, 0.3528], ["Ge", 0.1264, 0.1236, 0.307], ["Ge", 0.3736, 0.3764, 0.307], ["Ge", 0.1264, 0.6236, 0.307], ["Ge", 0.3736, 0.8764, 0.307], ["Ge", 0.6264, 0.1236, 0.307], ["Ge", 0.8736, 0.3764, 0.307], ["Ge", 0.6264, 0.6236, 0.307], ["Ge", 0.8736, 0.8764, 0.307], ["Ge", 0.0014, 0.9986, 0.2621], ["Ge", 0.2486, 0.2514, 0.2621], ["Ge", 0.0014, 0.4986, 0.2621], ["Ge", 0.2486, 0.7514, 0.2621], ["Ge", 0.5014, 0.9986, 0.2621], ["Ge", 0.7486, 0.2514, 0.2621], ["Ge", 0.5014, 0.4986, 0.2621], ["Ge", 0.7486, 0.7514, 0.2621], ["Ge", 0.3736, 0.1236, 0.2183], ["Ge", 0.3736, 0.6236, 0.2183], ["Ge", 0.8736, 0.1236, 0.2183], ["Ge", 0.8736, 0.6236, 0.2183], ["Si", 0.1264, 0.3764, 0.2183], ["Si", 0.1264, 0.8764, 0.2183], ["Si", 0.6264, 0.3764, 0.2183], ["Si", 0.6264, 0.8764, 0.2183], ["Si", 0.2486, 0.9986, 0.1754], ["Si", 0.2486, 0.4986, 0.1754], ["Si", 0.7486, 0.9986, 0.1754], ["Si", 0.7486, 0.4986, 0.1754], ["Ge", 0.0014, 0.2514, 0.1754], ["Ge", 0.0014, 0.7514, 0.1754], ["Ge", 0.5014, 0.2514, 0.1754], ["Ge", 0.5014, 0.7514, 0.1754], ["Ge", 0.1264, 0.1236, 0.1316], ["Ge", 0.3736, 0.3764, 0.1316], ["Ge", 0.1264, 0.6236, 0.1316], ["Ge", 0.3736, 0.8764, 0.1316], ["Ge", 0.6264, 0.1236, 0.1316], ["Ge", 0.8736, 0.3764, 0.1316], ["Ge", 0.6264, 0.6236, 0.1316], ["Ge", 0.8736, 0.8764, 0.1316], ["Ge", 0.9988, 0.0028, 0.086], ["Ge", 0.2463, 0.2552, 0.0849], ["Ge", 0.9967, 0.5001, 0.0858], ["Ge", 0.2502, 0.7506, 0.0875], ["Ge", 0.5026, 0.9987, 0.0848], ["Ge", 0.7584, 0.2474, 0.0863], ["Ge", 0.5056, 0.4937, 0.0847], ["Ge", 0.7411, 0.7637, 0.0865], ["Ge", 0.3817, 0.1317, 0.0417], ["Ge", 0.3674, 0.6168, 0.0443], ["Ge", 0.8668, 0.1138, 0.0394], ["Ge", 0.8656, 0.6364, 0.0459], ["Si", 0.1116, 0.3699, 0.0403], ["Si", 0.1342, 0.8841, 0.0451], ["Si", 0.6499, 0.3813, 0.0418], ["Si", 0.6183, 0.8753, 0.0367], ["Si", 0.2753, 0.9859, 0.0019], ["Si", 0.2235, 0.5146, 0.003], ["Si", 0.6882, 0.9768, 0.9751], ["Si", 0.7282, 0.5457, 0.9992], ["Ge", 0.0025, 0.2326, 0.9929], ["Ge", 0.0172, 0.7447, 0.0042], ["Ge", 0.5433, 0.2356, 0.0], ["Ge", 0.4758, 0.7441, 0.9956], ["O", 0.3115, 0.7618, 0.4897], ["O", 0.7039, 0.9788, 0.5382], ["La", 0.0533, 0.2325, 0.5163], ["La", 0.4764, 0.334, 0.5216], ["O", 0.0702, 0.6609, 0.7437], ["O", 0.4711, 0.553, 0.6453], ["O", 0.2131, 0.8467, 0.8951], ["O", 0.7744, 0.5665, 0.8171], ["La", 0.7234, 0.2172, 0.9064], ["O", 0.8993, 0.4528, 0.7518], ["O", 0.2249, 0.0467, 0.9593], ["O", 0.0845, 0.862, 0.5664], ["Al", 0.1135, 0.8564, 0.8514], ["O", 0.8254, 0.9571, 0.9614], ["La", 0.4113, 0.2229, 0.7251], ["O", 0.4915, 0.8625, 0.5627], ["O", 0.4039, 0.824, 0.6861], ["O", 0.1266, 0.6224, 0.9913], ["La", 0.0302, 0.6217, 0.6121], ["O", 0.3696, 0.0113, 0.7424], ["O", 0.6688, 0.7136, 0.6908], ["O", 0.4212, 0.7579, 0.7664], ["O", 0.6145, 0.1487, 0.458], ["O", 0.9606, 0.1933, 0.7031], ["O", 0.6159, 0.909, 0.9376], ["La", 0.9773, 0.6072, 0.8033], ["O", 0.85, 0.7627, 0.7461], ["La", 0.8829, 0.8557, 0.5388], ["O", 0.1215, 0.2735, 0.8857], ["O", 0.6538, 0.3609, 0.5565], ["O", 0.4994, 0.948, 0.4854], ["Al", 0.9935, 0.0791, 0.7411], ["O", 0.3377, 0.1134, 0.8819], ["O", 0.9998, 0.7538, 0.8613], ["O", 0.5616, 0.515, 0.4813], ["O", 0.5807, 0.4391, 0.8474], ["O", 0.3905, 0.3843, 0.5864], ["O", 0.8203, 0.5529, 0.9601], ["La", 0.9879, 0.2539, 0.6305], ["La", 0.6118, 0.7106, 0.8097], ["O", 0.2059, 0.8257, 0.809], ["Al", 0.4581, 0.8822, 0.7339], ["O", 0.5001, 0.306, 0.9531], ["O", 0.9812, 0.7668, 0.6689], ["Al", 0.1063, 0.4183, 0.8665], ["O", 0.8171, 0.8274, 0.6078], ["La", 0.4141, 0.9247, 0.9076], ["O", 0.795, 0.9433, 0.685], ["La", 0.3477, 0.1719, 0.6095], ["O", 0.0019, 0.7886, 0.9509], ["Al", 0.381, 0.5395, 0.5991], ["La", 0.0226, 0.0049, 0.9303], ["O", 0.898, 0.878, 0.458], ["La", 0.1636, 0.6578, 0.9158], ["O", 0.6137, 0.8985, 0.7476], ["Al", 0.7327, 0.834, 0.7184], ["O", 0.7415, 0.5583, 0.6237], ["O", 0.894, 0.3142, 0.9612], ["La", 0.9691, 0.1887, 0.8322], ["La", 0.76, 0.1689, 0.5563], ["O", 0.4044, 0.3712, 0.4477], ["O", 0.0492, 0.4009, 0.8154], ["La", 0.6179, 0.3834, 0.6305], ["O", 0.7108, 0.3842, 0.6984], ["La", 0.271, 0.2556, 0.934], ["La", 0.0806, 0.3667, 0.7369], ["La", 0.2654, 0.0545, 0.8102], ["O", 0.9888, 0.4353, 0.4834], ["Al", 0.8976, 0.4447, 0.932], ["O", 0.143, 0.1711, 0.5836], ["O", 0.6612, 0.6363, 0.8886], ["La", 0.8298, 0.5528, 0.6931], ["Al", 0.9024, 0.8943, 0.6474], ["O", 0.9286, 0.3389, 0.5655], ["Al", 0.0863, 0.0137, 0.5881], ["O", 0.0059, 0.4525, 0.6614], ["O", 0.4253, 0.9108, 0.8342], ["O", 0.3874, 0.3507, 0.8819], ["O", 0.0208, 0.4973, 0.905], ["O", 0.8619, 0.0742, 0.7706], ["La", 0.3782, 0.4594, 0.8154], ["O", 0.2419, 0.6177, 0.6016], ["O", 0.5356, 0.5274, 0.7638], ["La", 0.7, 0.3806, 0.7766], ["O", 0.0629, 0.0751, 0.4704], ["O", 0.6015, 0.6006, 0.9839], ["La", 0.5209, 0.7199, 0.5028], ["O", 0.0141, 0.003, 0.6379], ["O", 0.9506, 0.0649, 0.5572], ["O", 0.3762, 0.8908, 0.9877], ["O", 0.1053, 0.1591, 0.7704], ["O", 0.7333, 0.7255, 0.4886], ["O", 0.5116, 0.2196, 0.6617], ["La", 0.8224, 0.4797, 0.5285], ["Al", 0.4407, 0.2158, 0.8591], ["La", 0.4872, 0.5214, 0.9194], ["O", 0.2783, 0.475, 0.9578], ["O", 0.8068, 0.2681, 0.4884], ["O", 0.421, 0.6606, 0.8425], ["O", 0.9294, 0.6369, 0.5544], ["Al", 0.7125, 0.5081, 0.8629], ["O", 0.7694, 0.2396, 0.827], ["Al", 0.353, 0.7808, 0.816], ["O", 0.2594, 0.2556, 0.4941], ["La", 0.626, 0.7251, 0.6218], ["O", 0.2517, 0.9743, 0.6087], ["O", 0.0522, 0.9353, 0.7286], ["La", 0.2245, 0.9585, 0.6819], ["La", 0.2832, 0.8035, 0.5657], ["O", 0.4261, 0.7108, 0.9427], ["O", 0.795, 0.4105, 0.8926], ["O", 0.8831, 0.102, 0.8925], ["O", 0.573, 0.1373, 0.867], ["La", 0.6761, 0.0522, 0.8069], ["O", 0.7165, 0.8599, 0.8429], ["O", 0.4661, 0.6238, 0.5626], ["La", 0.7893, 0.7933, 0.9038], ["O", 0.1265, 0.6287, 0.4584], ["O", 0.3942, 0.2318, 0.8061], ["Al", 0.5481, 0.9899, 0.5372], ["O", 0.5061, 0.135, 0.5535], ["La", 0.4105, 0.6006, 0.7133], ["Al", 0.9964, 0.7866, 0.7247], ["O", 0.6126, 0.1914, 0.7523], ["O", 0.2626, 0.1576, 0.676], ["O", 0.6448, 0.1196, 0.9759], ["O", 0.0815, 0.0086, 0.8518], ["O", 0.2141, 0.5295, 0.8593], ["O", 0.7796, 0.2167, 0.6284], ["La", 0.7405, 0.1545, 0.6965], ["O", 0.296, 0.4253, 0.7401]]}, "structure_after_r2scan": {"lattice_angstrom": [[11.229, 0.0, 0.0], [0.0, 11.229, 0.0], [0.0, 0.0, 32.007]], "sites_fractional": [["Ge", 0.9887, 0.982, 0.4347], ["Ge", 0.2665, 0.2689, 0.4377], ["Ge", 0.0222, 0.5086, 0.4378], ["Ge", 0.2281, 0.724, 0.4409], ["Ge", 0.5249, 0.0186, 0.4373], ["Ge", 0.7374, 0.2257, 0.44], ["Ge", 0.4998, 0.4774, 0.4303], ["Ge", 0.7731, 0.7696, 0.4378], ["Ge", 0.3705, 0.1177, 0.3961], ["Ge", 0.374, 0.624, 0.3947], ["Ge", 0.8705, 0.1159, 0.393], ["Ge", 0.8762, 0.6195, 0.3958], ["Si", 0.1309, 0.3777, 0.393], ["Si", 0.1298, 0.8695, 0.3955], ["Si", 0.6397, 0.3678, 0.3919], ["Si", 0.6352, 0.8815, 0.394], ["Si", 0.2481, 0.9953, 0.3518], ["Si", 0.2515, 0.4996, 0.3501], ["Si", 0.7492, 0.9992, 0.3486], ["Si", 0.7526, 0.4999, 0.3507], ["Ge", 0.0002, 0.2509, 0.352], ["Ge", 0.0015, 0.749, 0.3516], ["Ge", 0.5002, 0.247, 0.3517], ["Ge", 0.503, 0.7543, 0.3523], ["Ge", 0.1264, 0.1236, 0.307], ["Ge", 0.3736, 0.3764, 0.307], ["Ge", 0.1264, 0.6236, 0.307], ["Ge", 0.3736, 0.8764, 0.307], ["Ge", 0.6264, 0.1236, 0.307], ["Ge", 0.8736, 0.3764, 0.307], ["Ge", 0.6264, 0.6236, 0.307], ["Ge", 0.8736, 0.8764, 0.307], ["Ge", 0.0014, 0.9986, 0.2621], ["Ge", 0.2486, 0.2514, 0.2621], ["Ge", 0.0014, 0.4986, 0.2621], ["Ge", 0.2486, 0.7514, 0.2621], ["Ge", 0.5014, 0.9986, 0.2621], ["Ge", 0.7486, 0.2514, 0.2621], ["Ge", 0.5014, 0.4986, 0.2621], ["Ge", 0.7486, 0.7514, 0.2621], ["Ge", 0.3736, 0.1236, 0.2183], ["Ge", 0.3736, 0.6236, 0.2183], ["Ge", 0.8736, 0.1236, 0.2183], ["Ge", 0.8736, 0.6236, 0.2183], ["Si", 0.1264, 0.3764, 0.2183], ["Si", 0.1264, 0.8764, 0.2183], ["Si", 0.6264, 0.3764, 0.2183], ["Si", 0.6264, 0.8764, 0.2183], ["Si", 0.2486, 0.9986, 0.1754], ["Si", 0.2486, 0.4986, 0.1754], ["Si", 0.7486, 0.9986, 0.1754], ["Si", 0.7486, 0.4986, 0.1754], ["Ge", 0.0014, 0.2514, 0.1754], ["Ge", 0.0014, 0.7514, 0.1754], ["Ge", 0.5014, 0.2514, 0.1754], ["Ge", 0.5014, 0.7514, 0.1754], ["Ge", 0.1264, 0.1236, 0.1316], ["Ge", 0.3736, 0.3764, 0.1316], ["Ge", 0.1264, 0.6236, 0.1316], ["Ge", 0.3736, 0.8764, 0.1316], ["Ge", 0.6264, 0.1236, 0.1316], ["Ge", 0.8736, 0.3764, 0.1316], ["Ge", 0.6264, 0.6236, 0.1316], ["Ge", 0.8736, 0.8764, 0.1316], ["Ge", 0.0028, 0.9971, 0.0871], ["Ge", 0.2442, 0.2566, 0.0858], ["Ge", 0.9941, 0.5028, 0.0866], ["Ge", 0.2485, 0.75, 0.0875], ["Ge", 0.4977, 0.9996, 0.0857], ["Ge", 0.7488, 0.2517, 0.0851], ["Ge", 0.501, 0.4972, 0.0848], ["Ge", 0.7382, 0.7635, 0.087], ["Ge", 0.3724, 0.1298, 0.0429], ["Ge", 0.3614, 0.6171, 0.0426], ["Ge", 0.9021, 0.1443, 0.0452], ["Ge", 0.8603, 0.6341, 0.0461], ["Si", 0.1087, 0.3722, 0.0422], ["Si", 0.1306, 0.8787, 0.0441], ["Si", 0.6377, 0.384, 0.0399], ["Si", 0.6097, 0.873, 0.0385], ["Si", 0.2697, 0.9839, 0.0023], ["Si", 0.2121, 0.5175, 0.002], ["Si", 0.693, 0.9862, 0.9831], ["Si", 0.72, 0.5478, 0.9993], ["Ge", 0.0017, 0.2453, 0.9891], ["Ge", 0.0048, 0.7447, 0.0043], ["Ge", 0.5264, 0.2374, 0.0012], ["Ge", 0.4761, 0.7428, 0.9957], ["O", 0.2961, 0.7542, 0.4893], ["O", 0.6741, 0.9615, 0.5357], ["La", 0.0358, 0.2326, 0.5169], ["La", 0.4537, 0.323, 0.5204], ["O", 0.0293, 0.6403, 0.7429], ["O", 0.4417, 0.5354, 0.643], ["O", 0.1863, 0.8269, 0.8951], ["O", 0.7508, 0.5408, 0.8175], ["La", 0.6841, 0.1891, 0.9064], ["O", 0.8658, 0.4288, 0.7505], ["O", 0.2082, 0.0443, 0.9616], ["O", 0.0625, 0.8659, 0.5569], ["Al", 0.0832, 0.8387, 0.852], ["O", 0.8371, 0.9908, 0.9835], ["La", 0.378, 0.2066, 0.7244], ["O", 0.459, 0.8504, 0.5602], ["O", 0.3564, 0.8013, 0.6894], ["O", 0.1125, 0.6221, 0.9903], ["La", 0.0007, 0.5686, 0.6087], ["O", 0.3333, 0.9933, 0.7432], ["O", 0.6218, 0.6944, 0.6889], ["O", 0.3908, 0.7367, 0.7691], ["O", 0.6079, 0.1432, 0.4592], ["O", 0.919, 0.1657, 0.7016], ["O", 0.6414, 0.9259, 0.94], ["La", 0.9508, 0.5801, 0.8029], ["O", 0.8067, 0.7377, 0.7432], ["La", 0.859, 0.8411, 0.5381], ["O", 0.0883, 0.2553, 0.8886], ["O", 0.6336, 0.3472, 0.5534], ["O", 0.4791, 0.9395, 0.4819], ["Al", 0.9519, 0.054, 0.7402], ["O", 0.3001, 0.0973, 0.8811], ["O", 0.9694, 0.7354, 0.862], ["O", 0.5505, 0.5071, 0.4817], ["O", 0.5475, 0.4359, 0.846], ["O", 0.3664, 0.3667, 0.5849], ["O", 0.8049, 0.5556, 0.9583], ["La", 0.9547, 0.2299, 0.6291], ["La", 0.5805, 0.6822, 0.8097], ["O", 0.1744, 0.8066, 0.8095], ["Al", 0.4181, 0.862, 0.7355], ["O", 0.4805, 0.2923, 0.9521], ["O", 0.938, 0.7366, 0.6669], ["Al", 0.0703, 0.3932, 0.8646], ["O", 0.7782, 0.818, 0.6051], ["La", 0.3972, 0.917, 0.9055], ["O", 0.7596, 0.9207, 0.6833], ["La", 0.3229, 0.1527, 0.6094], ["O", 0.9749, 0.7865, 0.9518], ["Al", 0.3535, 0.5225, 0.5967], ["La", 0.0068, 0.9993, 0.9311], ["O", 0.8855, 0.8726, 0.4578], ["La", 0.1203, 0.639, 0.9124], ["O", 0.5753, 0.8812, 0.7456], ["Al", 0.691, 0.813, 0.716], ["O", 0.7166, 0.5394, 0.6222], ["O", 0.8763, 0.3191, 0.9667], ["La", 0.9299, 0.1623, 0.8317], ["La", 0.73, 0.1503, 0.5523], ["O", 0.3944, 0.3654, 0.4462], ["O", 0.0144, 0.3681, 0.8141], ["La", 0.5895, 0.3671, 0.6278], ["O", 0.6736, 0.3673, 0.6965], ["La", 0.2501, 0.2488, 0.933], ["La", 0.0453, 0.3389, 0.7344], ["La", 0.2286, 0.035, 0.8092], ["O", 0.972, 0.4316, 0.4814], ["Al", 0.862, 0.434, 0.9311], ["O", 0.1202, 0.158, 0.5833], ["O", 0.6405, 0.6212, 0.8873], ["La", 0.7979, 0.5353, 0.6926], ["Al", 0.8688, 0.8705, 0.6459], ["O", 0.9298, 0.3637, 0.5694], ["Al", 0.061, 0.0028, 0.5862], ["O", 0.9774, 0.4217, 0.664], ["O", 0.3925, 0.8951, 0.8341], ["O", 0.3616, 0.3331, 0.8798], ["O", 0.9769, 0.4795, 0.8987], ["O", 0.8272, 0.0498, 0.7732], ["La", 0.3438, 0.4399, 0.8131], ["O", 0.212, 0.5949, 0.5981], ["O", 0.5101, 0.5111, 0.7634], ["La", 0.6692, 0.3608, 0.7745], ["O", 0.0445, 0.0681, 0.4745], ["O", 0.5934, 0.6069, 0.9866], ["La", 0.5018, 0.7101, 0.5021], ["O", 0.9855, 0.9744, 0.6353], ["O", 0.9214, 0.0699, 0.5599], ["O", 0.3734, 0.8944, 0.9867], ["O", 0.067, 0.1322, 0.7687], ["O", 0.717, 0.7175, 0.4861], ["O", 0.4854, 0.1945, 0.6606], ["La", 0.7988, 0.4707, 0.526], ["Al", 0.4054, 0.1946, 0.8576], ["La", 0.4626, 0.5218, 0.9151], ["O", 0.2596, 0.4759, 0.9558], ["O", 0.8028, 0.258, 0.4886], ["O", 0.3876, 0.6432, 0.8468], ["O", 0.8987, 0.63, 0.5539], ["Al", 0.6854, 0.4871, 0.8629], ["O", 0.7299, 0.2174, 0.8296], ["Al", 0.3213, 0.7621, 0.8183], ["O", 0.2396, 0.2552, 0.4915], ["La", 0.599, 0.7056, 0.6181], ["O", 0.2223, 0.957, 0.6088], ["O", 0.0092, 0.9112, 0.7261], ["La", 0.1867, 0.9426, 0.6816], ["La", 0.2507, 0.7875, 0.564], ["O", 0.4363, 0.7186, 0.9416], ["O", 0.745, 0.3895, 0.8989], ["O", 0.8518, 0.0778, 0.8956], ["O", 0.532, 0.1083, 0.8683], ["La", 0.6361, 0.0316, 0.8047], ["O", 0.6774, 0.8427, 0.8424], ["O", 0.442, 0.6074, 0.5614], ["La", 0.7641, 0.7821, 0.9007], ["O", 0.1163, 0.6232, 0.458], ["O", 0.3626, 0.2115, 0.8049], ["Al", 0.5186, 0.9763, 0.5349], ["O", 0.4797, 0.1215, 0.5515], ["La", 0.3901, 0.5853, 0.7109], ["Al", 0.9543, 0.7627, 0.7226], ["O", 0.5809, 0.1735, 0.7507], ["O", 0.2297, 0.143, 0.6755], ["O", 0.6374, 0.1251, 0.984], ["O", 0.0493, 0.9897, 0.8525], ["O", 0.1748, 0.5073, 0.856], ["O", 0.7461, 0.202, 0.6247], ["La", 0.6952, 0.1327, 0.6914], ["O", 0.2697, 0.4023, 0.7403]]}, "definitions": "The barrier for holes is the channel's valence edge less the insulator's, and that for electrons is the insulator's conduction edge less the channel's. By our own rule, the glass's valence edge passes over one filled level for every 20 anions, which in oxides usually puts it 0.2 to 0.7 eV under the highest, and with nitrogen can put it further. Its conduction edge passes over up to as many empty levels that are spread over fewer than ten atoms.", "run_times": ["r²SCAN and HSE06 on the channel's crystal in our DFT code (8 atoms): 227 s on 16 vCPUs (AMD EPYC).", "melt, quench and vibrations of the glass with PET-MAD, 6 runs (100 atoms): 1,392 to 1,941 s each on 4 vCPUs (AMD EPYC).", "r²SCAN relaxation of the glass in our DFT code, 6 runs (100 atoms): 110 to 1,092 s each on 16 vCPUs (AMD EPYC, Intel Xeon).", "levels of the glass in our DFT code, once with HSE06 and twice with dielectric-dependent PBE0, 6 runs (100 atoms): 223 to 820 s each on 16 vCPUs (AMD EPYC, Intel Xeon).", "melt and quench of the insulator on the channel with PET-MAD, 10 runs (219 atoms): 623 to 1,328 s each on 16 vCPUs (AMD EPYC, Intel Xeon).", "r²SCAN relaxation of the stack in our DFT code, 10 runs (219 atoms): 292 to 923 s each on 16 vCPUs (AMD EPYC, Intel Xeon)."]}